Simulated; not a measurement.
{"formula": "VCrAlC", "space_group": "P-3m1", "property": "magnetic ground state among collinear orders", "method": {"name": "r²SCAN", "program": "dft", "known_error": "On metals of V to Ni other than oxides and halides in our tests, it told rightly whether a magnet has a net moment or is an antiferromagnet in 82 of 96, made strong magnets' net moments 14% too large on average, and gave moments to 13 of 22 that have no magnetic order. Its competing phases and elements may have used any of our builds. Put on one zero, their energies agreed within 0.13 meV per atom in nine of ten, but about one magnetic run in fifty ended in another state."}, "notes": ["The moments are spins alone, and a site's is that within a sphere whose radius is about 0.4 of its atom's shortest bond.", "A label such as C2 counts that element's sites, in the structure's order.", "r²SCAN puts the magnetic metals Cr, Fe and Co too low in energy beside many of their compounds, so one that has been made can seem unstable, most of all where that element is among its competing phases.", "Plain r²SCAN's moments in the antiferromagnetic metals that we tested were about right where the measured ones are large, but 1 to 2 μB too high where those are about 2 μB or less. Plain r²SCAN also gives moments, small or large, to many metals that have no magnetic order."], "caution": "Some of these results are doubtful; see the notes after them.", "values": {"magnetic_order": "antiferromagnetic", "kind_of_order_is_decided_in_this_method": true, "net_moment_μB_per_formula_unit": 0.0, "site_moments_μB": {"V": [0.31, -0.31], "Cr": [1.33, -1.33], "C2": [0.1, -0.1]}, "list_of_orders": [{"order": "the ground state's order (spins opposed in 2/3 of the Cr–Cr pairs at 2.68 Å, 1/3 of the V–V pairs at 2.81 Å, 2/3 at 2.86 Å and none of the Cr–Cr pairs at 3.92 Å)", "energy_meV_per_magnetic_atom": -44}, {"order": "spins opposed in 2/3 of the Cr–Cr pairs at 2.68 Å, 2/3 of the V–V pairs at 2.81 Å, 2/3 at 2.86 Å and none of the Cr–Cr pairs at 3.92 Å (0.2 μB on V)", "energy_meV_per_magnetic_atom": -39}, {"order": "spins opposed in 2/3 of the Cr–Cr pairs at 2.68 Å, 2/3 of the V–V pairs at 2.81 Å, 2/3 at 2.86 Å and 1/3 of the Cr–Cr pairs at 3.92 Å (0.2 μB on V and 1.0 μB on Cr)", "energy_meV_per_magnetic_atom": -32}, {"order": "spins opposed in all of the Cr–Cr pairs at 2.68 Å and all at 3.92 Å (no moment on V and 0.4 μB on Cr)", "energy_meV_per_magnetic_atom": -2.7}, {"order": "no moments", "energy_meV_per_magnetic_atom": 0}]}, "structure": {"cell": {"a": 2.867, "c": 13.026}, "sites": [["V", "2d", "1/3", "2/3", 0.0871], ["Cr", "2d", "1/3", "2/3", 0.4162], ["Al", "2d", "1/3", "2/3", 0.7464], ["C", "1a", 0, 0, 0], ["C", "1b", 0, 0, 0.5]], "relaxed_in": "r²SCAN", "starting_structure": "a calculated one from the Materials Project"}, "ground_state": {"method": "r²SCAN", "program": "dft", "energy_above_hull_meV_per_atom": 75}, "notes_on_the_results": {"notes": ["By their coarse meshes of k-points, the list's energies can be several meV off.", "Spins are opposed in 2/3 of the Cr–Cr pairs at 2.74 Å and in 2/3 at 2.87 Å. The spins form (101) layers 1.2 Å apart, two up and two down.", "This is the lowest state found from 18 collinear starts. The list's distances and energies, per Cr, are from rougher runs with fewer k-points, on the structure relaxed from parallel spins. With the two compared states relaxed and with the full k-points, this state lies 120 meV per Cr below parallel spins. The list leaves out further states, from −31 up.", "In its magnetic order, a distortion strains the crystal by up to 0.4% and shifts atoms by up to 0.03 Å, which is averaged out in the structure that is given."]}}